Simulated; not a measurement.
{"formula": "Cu2ZnSnSe4", "space_group": "I-4", "property": "self-trapping of a carrier as a small polaron", "of": {"carrier": "hole"}, "method": {"name": "r²SCAN supercell at one k-point, searched from several distortions in PBEsol, with the carrier's self-interaction avoided by taking its energy from an orbital of the distorted, neutral cell and its forces from a run with a twentieth of it", "program": "VASP 6.6.1, with our DFT code for the permittivities", "known_error": "In 34 cases in oxides and halides, of which only three were free holes, it agreed with measurement on whether a carrier traps itself."}, "notes": ["A starting distortion around a single atom was calculated for Cu and Se, and for no other element.", "Only a few of the crystal's bonds and sites were distorted, so a trap elsewhere isn't ruled out.", "The values leave out spin–orbit coupling.", "The remaining notes are on the crystal's structure and ground state.", "r²SCAN puts Cu's and Ag's filled d levels too high, so such a compound's gap is typically 0.6 to 1.1 eV too narrow, and can close."], "values": {"trapping_energy_eV": 0.0}, "structure": {"cell": {"a": 5.699, "c": 11.383}, "sites": [["Cu", "2a", 0, 0, 0], ["Cu", "2c", 0, 0.5, 0.25], ["Zn", "2b", 0, 0, 0.5], ["Sn", "2d", 0, 0.5, 0.75], ["Se", "8g", 0.2332, 0.2591, 0.1201]], "relaxed_in": "r²SCAN", "starting_structure": "a calculated one from the Materials Project"}, "ground_state": {"method": "r²SCAN", "program": "our DFT code", "energy_above_hull_meV_per_atom": 6, "magnetic_order": "none"}, "notes_on_the_results": {"notes": ["The supercell has 48 atoms, and its images lie 10.7 Å apart. In that cell, at one mean-value k-point, away from Γ, VASP relaxed six starting distortions with PBEsol, in which none bound the hole, and then the likeliest of them with r²SCAN. In r²SCAN, at that k-point, the undistorted cell's highest filled orbital is 57% on Cu and 38% on Se, counting only what lies within spheres about the atoms.", "No self-trapped hole was found. From the likeliest starting structure it spread too far to count as localised in both functionals, even when the forces that it exerts on the atoms were artificially increased. So the trapping energy is given as 0. A large polaron, wider than the cell, isn't ruled out."]}, "run_times": {"this_property": ["Our DFT code, r²SCAN single point (8 atoms, 4×4×4 k-mesh): 9 s on 4 vCPUs (AMD EPYC).", "Our DFT code, r²SCAN DFPT permittivity and Born charges with their ground state (8 atoms, 4×4×4 k-mesh): 3.3 min on 16 vCPUs (AMD EPYC).", "Our DFT code, r²SCAN DFPT Γ-point phonons with their ground state (8 atoms, 4×4×4 k-mesh): 13 min on 16 vCPUs (AMD EPYC)."]}}